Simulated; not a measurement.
{"formula": "NH6AsO4", "space_group": "I-42d", "property": "the electronic and static permittivities, Born charges and optical vibrations at Γ", "method": {"name": "the dielectric response, starting from the crystal as relaxed in HSE06", "program": "our DFT code", "run_in": "HSE06", "as_run": ["Our DFT code calculated the response to a field and the vibrations at Γ by perturbation theory in HSE06, for the relaxed crystal. The force constants come from a coarser k-mesh than usual, and are corrected by the change that r²SCAN shows between the two."], "by_quantity": ["birefringence: HSE06, of the electrons alone, at long wavelengths; in size", "refractive index: HSE06, of the electrons alone, at long wavelengths"], "in_general": "Perturbation theory gives the electronic permittivity and, except in most magnets, the Born charges. Where it can't take the ground state's functional, another stands in. Harmonic vibrations give the ions' part. Against measurements, r²SCAN's electronic permittivity was typically 5% off (HSE06's 2%), at worst 31% high or 66% low, and the top frequency 3%. Across 120 crystals, r²SCAN's static permittivity was typically 4% off below 20, and 21% above. Our DFT code gives the electrons' response and force constants. A repeat uses VASP. Our own scripts take slopes where runs give only forces or Berry phases, impose symmetry and sum rules, find the modes, and apply Gonze and Lee's formulas.", "caveats": ["In the real crystal, the H of each of the shortest hydrogen bonds lies in one of two places at random. Here it lies midway between them."]}, "notes": ["Our DFT code calculated the response to a field and the vibrations at Γ by perturbation theory in HSE06, for the relaxed crystal. The force constants come from a coarser k-mesh than usual, and are corrected by the change that r²SCAN shows between the two."], "caution": "Some of these results are doubtful; see the notes after them.", "values": {"electronic_permittivity": 2.34, "static_permittivity": null, "refractive_index": 1.528, "birefringence": 0.077, "lowest_optical_vibration_at_Γ_in_cm⁻¹": -780, "highest_vibration_at_Γ_without_the_longitudinal_shift_in_cm⁻¹": 3282, "highest_vibration_at_Γ_with_the_longitudinal_shift_in_cm⁻¹": 3332}, "structure": {"cell": {"a": 7.496, "c": 8.291}, "sites": [["N", "4a", 0, 0, 0], ["H", "8d", 0.3441, 0.25, 0.125], ["H", "16e", 0.0202, 0.6118, 0.3202], ["As", "4b", 0, 0, 0.5], ["O", "16e", 0.0909, 0.6627, 0.8639]], "relaxed_in": "HSE06", "starting_structure": "a calculated one from the Materials Project"}, "notes_on_the_results": {"notes": ["Electronic permittivity ε∞, with the ions held: 2.41 in the plane of a and b and 2.18 along c, with a mean of 2.34. Well below the gap and above the vibrations, the mean gives a refractive index of 1.528, and the birefringence is 0.077, with the lower index for a field along c.", "Born charges in e, as means over directions: N −0.73, H1 +1.09 (principal values +0.19, +0.19 and +2.89), H2 +0.52 (principal values +0.22, +0.27 and +1.08), As +3.16, O −1.68 (principal values −2.61, −1.55 and −0.87).", "The static permittivity is too unsure to count as a result. A vibration at Γ is imaginary, at 780i cm⁻¹, so in HSE06 the crystal would distort, unless zero-point motion or heat holds it. The ions' response holds only at a minimum. Moving the atoms along the vibration at 780i cm⁻¹ would lower the space group to Fdd2. From the electrons and the real vibrations alone, the static permittivity would be 7.44 in the plane of a and b and 5.00 along c, with a mean of 6.62.", "Optical vibrations at Γ, without the longitudinal shift, run from 780i to 3282 cm⁻¹, and number 69. Other imaginary ones lie at 776i cm⁻¹. The lowest one's kinetic energy is 77% H and 12% O, and the highest one's 91% H. With the field that a long polar wave brings, the highest frequency in any direction is 3332 cm⁻¹.", "By site, the lowest vibration's kinetic energy is 77% H1 and 12% O."], "on_the_method": {"caveats": ["The static permittivity is too unsure to count as a result. A vibration at Γ is imaginary, at 780i cm⁻¹, so in HSE06 the crystal would distort, unless zero-point motion or heat holds it.", "Other imaginary ones lie at 776i cm⁻¹."]}}, "run_times": {"this_calculation": ["Our DFT code, HSE06 DFPT Γ-point phonons with their ground state (24 atoms, 16 k-points): 16 min on 16 vCPUs (AMD EPYC).", "Our DFT code, r²SCAN DFPT Γ-point phonons with their ground state, 2 runs (24 atoms): 45 s (16 k-points) and 82 s (45 k-points) on 16 vCPUs (AMD EPYC).", "Our DFT code, HSE06 single point (24 atoms, 16 k-points): 28 s on 16 vCPUs (AMD EPYC).", "Our DFT code, HSE06 DFPT permittivity and Born charges with their ground state (24 atoms, 16 k-points): 2.0 min on 16 vCPUs (AMD EPYC).", "Together these used 5.4 vCPU-hours."]}}